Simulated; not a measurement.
{"formula": "Sr2MnZrS5", "space_group": "Cmc2_1", "property": "magnetic ordering temperature, exchange couplings and magnons", "method": {"name": "r²SCAN linear response, with a classical Monte Carlo", "program": "The DFT code and UppASD 6.0.2"}, "notes": ["The spins are turned slightly, with all the electrons free to relax, and the energy is mapped on E = −Σ J e·e over pairs of unit vectors, so a positive J favours parallel spins.", "The magnons are from linear spin-wave theory without anisotropy.", "The Curie–Weiss temperature is much rougher than an ordering temperature, and can have the wrong sign where couplings compete.", "A coupling's neighbours are the number of such pairs that an atom of its first site has, on average.", "With the same couplings, quantum spins S would have mean-field and Curie–Weiss temperatures (S + 1)/S times as large as these classical ones.", "An element's sites are numbered as they come in the structure.", "The remaining notes are on the crystal's structure and ground state.", "r²SCAN can choose the wrong magnetic order, or give one to a crystal that really has none."], "caution": "Some of these results are doubtful; see the notes after them.", "structure": {"cell": {"a": 3.927, "b": 17.093, "c": 12.513}, "sites": [["Sr", "4a", 0, 0.102, 0], ["Sr", "4a", 0, 0.127, 0.3634], ["Mn", "4a", 0, 0.4418, 0.2301], ["Zr", "4a", 0, 0.2127, 0.6528], ["S", "4a", 0, 0.062, 0.6238], ["S", "4a", 0, 0.2803, 0.014], ["S", "4a", 0, 0.3033, 0.2914], ["S", "4a", 0, 0.3581, 0.6743], ["S", "4a", 0, 0.501, 0.3972]], "relaxed_in": "r²SCAN", "starting_structure": "a calculated one from the Alexandria database"}, "values": {"neel_temperature_K": 40, "mean_field_temperature_K": 232, "curie_weiss_temperature_K": -235, "model_keeps_the_order": true, "magnon_bandwidth_meV": 25, "fastest_magnon_speed_km_per_s": 15, "slowest_magnon_speed_km_per_s": 0.4, "mean_spins_with_what_they_induce_μB": {"Mn": 4.92}, "chief_couplings": [{"pair": "Mn–Mn", "distance_Å": 3.93, "neighbours": 2, "spins": "opposed", "J_meV": -28.5}, {"pair": "Mn–Mn", "distance_Å": 7.65, "neighbours": 4, "spins": "opposed", "J_meV": -0.6}, {"pair": "Mn–Mn", "distance_Å": 8.77, "neighbours": 4, "spins": "half opposed", "J_meV": -0.37}]}, "ground_state": {"method": "r²SCAN", "program": "dft", "energy_above_hull_meV_per_atom": 19, "magnetic_order": "antiferromagnetic"}, "notes_on_the_results": {"notes": ["In this calculation it is an insulator. The moment on S5 (0.10 μB) counts as induced, and not as a spin. Induced moments are by Hirshfeld's partitioning.", "All of one atom's couplings add up to: Mn +59.9 meV. In such a sum each counts as positive where it favours this order. The model fades them out between 7 and 14 Å, and each sum is of the faded ones, though the chief couplings are given whole. In the model, parallel spins lie 60 meV per spin above this order, with the structure held.", "This order isn't quite stable in the model, but cooling it in UppASD finds nothing that is lower by a thousandth of its energy.", "In one direction its order has next to no stiffness, since its layers or chains are hardly coupled or since couplings cancel, and a lone layer or chain of such spins never quite orders. So the Monte Carlo's figure is only an estimate: the temperature at which the order spreads across the finite sample that was simulated, or across one of its layers. Whether and where the real crystal orders would depend on its anisotropy and on quantum fluctuations, which are left out.", "The response is on a k-mesh of 24 points, with a smearing of 0.05 eV.", "For Cr, Mn, Fe and Ni, r²SCAN's couplings are usually too strong (judging by Alaei et al., arXiv:2504.15764). Classical spins order too low, which partly hides that in the temperature.", "The remaining notes are on the crystal's structure and ground state.", "Without a U, the gap in r²SCAN of a compound with moments on an open d shell can be several times too narrow."]}, "run_times": {"this_property": ["r²SCAN single point (36 atoms, 20 k-points, spin-polarised, light settings): 25 s on 16 vCPUs (AMD EPYC).", "r²SCAN single point with exchange couplings (36 atoms, 24 k-points, spin-polarised): 8.5 min on 16 vCPUs (Intel Xeon).", "UppASD, classical Heisenberg Monte Carlo temperature scan with the model's ground state and spin waves (4 spins and 116 couplings per cell, supercells of some thousands of spins): 1.8 min on 2 vCPUs (AMD EPYC).", "UppASD, classical Heisenberg Monte Carlo temperature scan with the model's ground state and spin waves, repeated with runs 16 times as long (4 spins and 116 couplings per cell, supercells of some thousands of spins): 8.7 min on 4 vCPUs (AMD EPYC).", "Together these used 3.0 vCPU-hours."]}}